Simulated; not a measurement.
{"formula": "Ca6Mg2N", "space_group": "Fm-3m", "property": "relaxed structure and formation energy", "method": {"name": "r²SCAN", "program": "dft", "known_error": "On alloys and other crystals with few anions or none in our tests, it missed measured formation enthalpies by 0.05 eV per atom and volumes by 1.5% on average. Its competing phases and elements may have used any of our builds. Put on one zero, their energies agreed within 0.13 meV per atom in nine of ten, but about one magnetic run in fifty ended in another state."}, "notes": ["A learned potential took the relaxation's first steps, and DFT finished it. No distortion of lower symmetry was looked for, except any that an order of spins or orbitals brings, so the crystal may be unstable against one.", "The hull is built from a list of measured and predicted phases of these elements, in the same method. Most of those were relaxed by a learned potential and then loosely by DFT, which in a few left the potential's cell as it was.", "The states at the Fermi level are averaged over about 0.1 eV.", "The formation energy is relative to fcc Ca, hcp Mg and N₂ molecules.", "Our list of phases has no other structure of this formula, so none was compared."], "caution": "Some of these results are doubtful; see the notes after them.", "structure": {"cell": {"a": 10.315}, "sites": [["Ca", "24e", 0.2353, 0, 0], ["Mg", "8c", 0.25, 0.25, 0.25], ["N", "4a", 0, 0, 0]], "relaxed_in": "r²SCAN", "before_relaxation": {"source": "a calculated one from the Alexandria database", "space_group": "Fm-3m", "cell": {"a": 10.32}, "sites": [["Ca", "24e", 0.2366, 0, 0], ["Mg", "8c", 0.25, 0.25, 0.25], ["N", "4a", 0, 0, 0]]}}, "values": {"formation_energy_eV_per_atom": -0.358, "energy_above_hull_meV_per_atom": 0, "cohesive_energy_eV_per_atom": 2.66, "band_gap_eV": 0.0, "states_at_fermi_level_per_eV_per_atom": 0.62, "unenhanced_sommerfeld_coefficient_mJ_per_K2_per_mol_of_atoms": 1.45, "density_g_per_cm3": 1.83, "volume_Å3_per_atom": 30.49, "magnetic_order": "ferromagnetic", "kind_of_order_is_decided_in_this_method": false, "net_moment_μB_per_formula_unit": 0.95, "dimensions_of_bonding": 3, "is_polar": false, "nearest_neighbours_Å": {"Ca–N": 2.43, "Ca–Mg": 3.65}, "neighbours": {"Ca": "1 N at 2.43 Å, 4 Ca at 3.43 Å and 4 Mg at 3.65 Å", "Mg": "12 Ca at 3.65 Å [cuboctahedron]", "N": "6 Ca at 2.43 Å [NCa₆ octahedron]"}, "lowest_mixture_of_other_formulas": [{"formula": "CaMg2", "space_group": "P6_3/mmc", "share_of_atoms": 0.333, "formation_energy_eV_per_atom": -0.131, "structure_is_from": "the Materials Project"}, {"formula": "Ca2N", "space_group": "R-3m", "share_of_atoms": 0.333, "formation_energy_eV_per_atom": -0.897, "structure_is_from": "the Materials Project"}, {"formula": "Ca", "share_of_atoms": 0.333}], "energy_above_that_mixture_meV_per_atom": -15}, "notes_on_the_results": {"notes": ["The relaxed crystal is itself among the listed phases, one from Alexandria.", "The magnetic order is undecided, since a rougher run with opposed spins, which are slight within the atomic spheres, ended near or below parallel spins and wasn't followed up. DFT often gives a metal weak moments that the real one lacks, so this one's may not be real."]}, "run_times": {"relaxation_and_ground_state": ["The learned potential PET-MAD, first guess at the structure, which DFT may not use (9 atoms): 13 s on 4 vCPUs (AMD EPYC).", "r²SCAN single point, 8 runs: from 7 s (9 atoms, 5×5×5 k-mesh, light settings) to 30 s (9 atoms, 5×5×5 k-mesh, spin-polarised, light settings) on 4 vCPUs (AMD EPYC), summing to 1.9 min.", "r²SCAN single point, 2 runs (18 atoms, 64 k-points, spin-polarised, light settings): 9 s each on 16 vCPUs (AMD EPYC).", "r²SCAN relaxation, 4 runs (9 atoms): from 6 s (7×7×7 k-mesh, 2 steps) to 9 s (5×5×5 k-mesh, spin-polarised, 5 steps) on 16 vCPUs (AMD EPYC), summing to 30 s.", "r²SCAN relaxation (9 atoms, 5×5×5 k-mesh, 5 steps): 13 s on 4 vCPUs (AMD EPYC).", "r²SCAN single point with band energies (9 atoms, 7×7×7 k-mesh, bands at 47 k-points, spin-polarised): 12 s on 16 vCPUs (AMD EPYC).", "Together these used 25 vCPU-minutes."]}}